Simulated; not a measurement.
{"formula": "Cu3NbSe2S2", "space_group": "Cmm2", "property": "point defect", "of": {"defect": "Ti on Nb's site"}, "method": {"name": "r²SCAN supercell at one k-point, searched from several starting structures in PBEsol, corrected for its size, and set against HSE06's band edges", "program": "VASP 6.6.1, with our DFT code for the band edges and the permittivity, and pydefect 0.10.1 for the correction", "known_error": "Twenty-four acceptors' levels were 0.26 eV from measured ones on average, and mostly too deep; formation energies were 0.5 eV off for Schottky and Frenkel pairs, nearly all in halides, and a like calculation of neutral oxygen vacancies was 0.8 eV off."}, "notes": ["Charges from +1 to −1 were calculated, in a supercell of 48 atoms whose images lie 9.8 Å apart. There, at one mean-value k-point, away from Γ, VASP relaxed nine defect structures with PBEsol, and then, with r²SCAN, the best at each charge that the defect held. A relaxation stops, often at its first step in the second functional, once it is predicted to gain under 4 meV more in the first or 8 meV in the second, and that gain is counted. One that runs out of steps may have up to 50 meV left. The size correction (after Kumagai and Oba) uses a static permittivity of 6.8 to 6.9 by axis.", "Where Ti has a partly filled d or f shell, its levels are less sure, since r²SCAN misplaces such a shell.", "The remaining notes are on the crystal's structure and ground state.", "r²SCAN puts Cu's and Ag's filled d levels too high, so such a compound's gap is typically 0.6 to 1.1 eV too narrow, and can close."], "caution": "Some of these results are doubtful; see the notes after them.", "structure": {"cell": {"a": 7.763, "b": 8.004, "c": 5.568}, "sites": [["Cu", "2a", 0, 0, 0], ["Cu", "4c", 0.25, 0.25, 0.4815], ["Nb", "2a", 0, 0, 0.4952], ["Se", "4d", 0.2585, 0, 0.7445], ["S", "4e", 0, 0.2344, 0.2519]], "relaxed_in": "r²SCAN", "starting_structure": "a calculated one from the Materials Project"}, "values": {"host_band_gap_eV": 2.32, "stable_charges": [0, -1], "transition_levels": [{"charges": "0/-1", "above_valence_band_eV": 0.23, "below_conduction_band_eV": 2.09, "kind": "probably a shallow acceptor"}], "formation_energy_with_fermi_level_at_valence_band_top_eV": {"0": 0.65, "-1": 0.88}, "formation_energy_with_fermi_level_in_mid_gap_eV": -0.28, "growth_for_these_energies": {"favours_the_defect": "most", "chemical_potentials_from_elements_at_0_K_eV": {"Ti": -4.06, "Nb": -3.62}, "in_equilibrium_with": ["solid Cu₃NbSe₃S from OQMD", "solid Cu₄TiS₄ from the Materials Project", "solid CuTi₂S₄ from the Materials Project", "solid CuSe from our own calculations"]}, "unpaired_electrons": {"0": 1, "-1": 0}}, "ground_state": {"method": "r²SCAN", "program": "our DFT code", "energy_above_hull_meV_per_atom": 0, "magnetic_order": "none"}, "notes_on_the_results": {"notes": ["Aligned by the mean electrostatic potential, HSE06's valence-band top lies 0.52 eV below r²SCAN's, and its conduction-band bottom 0.17 eV above r²SCAN's, whose gap is 1.63 eV with the supercell's settings. Unless it is said below, a deep level stays put while those edges move, so its depth changes by that edge's shift.", "At a charge of 0 the hole has a wide orbital made of the band's own states, so that hole's energy is counted from the valence-band top, and moves with it from r²SCAN to HSE06.", "At a charge of −1, it has 2 S at 2.29 Å, 2 Se at 2.42 Å and 6 Cu at 2.74 to 2.80 Å, where Nb had 2 S at 2.31 Å, 2 Se at 2.44 Å and 6 Cu at 2.76 to 2.81 Å. At a charge of 0, with one unpaired electron, it has 2 S at 2.28 Å, 2 Se at 2.41 Å and 6 Cu at 2.74 to 2.81 Å, where Nb had 2 S at 2.31 Å, 2 Se at 2.44 Å and 6 Cu at 2.76 to 2.81 Å.", "The following capture's numbers are only for information, and aren't settled, since a carrier has a wide orbital, which so small a cell confines. At a charge of 0 the defect can capture an electron from the conduction-band bottom, which frees 2.09 eV. The atoms then move, by 0.5 amu^½ Å in mass-weighted distance, and give 0.02 eV to phonons, so the emission peaks at 2.07 eV. They relax too little within the cell for the phonons' energy to be told from noise, but by a classical estimate the band is 0.08 eV wide at half its height at 300 K. As it came, that energy is 27 meV, for a Huang–Rhys factor of 0.8, which is only for information. The two states' parabolas cross 49.2 eV up, which is the classical barrier to capture without light. Any error in HSE06's gap passes into these energies.", "With the Fermi level at the valence-band top, the formation energy is 0.85 eV at a charge of +1. By these runs that charge is never stable, and in a larger cell the defect may not keep it.", "With the Fermi level less than 1.44 eV below the conduction-band bottom its energy is below zero, so it would form until it had pushed the Fermi level back.", "The level (0/−1) is probably shallow, since nearly all of its depth is the correction for the cell's size. Only the nearest neighbours are listed, so longer bonds may be left out."]}, "run_times": {"this_property": ["Our DFT code, r²SCAN single point (8 atoms, 48 k-points): 9 s on 4 vCPUs (AMD EPYC).", "Our DFT code, HSE06 single point with band energies (8 atoms, 54 k-points, bands at 7 k-points): 76 s on 16 vCPUs (AMD EPYC).", "Our DFT code, r²SCAN single point with band energies (8 atoms, 108 k-points, bands at 4 k-points): 10 s on 4 vCPUs (AMD EPYC).", "Our DFT code, r²SCAN DFPT Γ-point phonons, permittivity and Born charges with their ground state (8 atoms, 96 k-points, further k-points of its own for the field's response): 42 s on 16 vCPUs (AMD EPYC).", "pydefect, finite-size charge corrections, 13 runs: 2 s each on 4 vCPUs (AMD EPYC), summing to 26 s.", "Its runs, timed or not, include those on the perfect crystal, and any on an element, but not those behind its hull of competing phases."]}}